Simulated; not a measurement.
{"material": "AlN with Sc on 50% of the cation sites, with the dopants filling whole columns along c, stress-free", "series": ["AlN with 24 Sc on cation sites, in a cell of 48 formula units, stress-free: the dopants' arrangement changes", "AlN with n Sc on cation sites, in a cell of 48 formula units, with the dopants filling whole columns along c, stress-free: the number n changes"], "method": "Plane-wave PAW DFT in our DFT code, with static nuclei, in a neutral periodic cell of 48 formula units, Al24Sc24N48. Structures were searched with the learned potential PET-MAD, which also proposed the steps, and relaxed on r²SCAN+rVV10's forces at the k-point (¼, ¼, ¼). Values in r²SCAN, PBEsol and LDA are each relaxed again in that functional, on its own lattice, and HSE06's are single points on the r²SCAN+rVV10 structures. Energies, gaps and charges are taken on four k-points that include Γ, after a search for lower electronic states, which also tries spin in the main method, and in the others if the gap is narrow. A gap is between the last filled and the first empty level there, a defect's included. The smooth cutoff is centred at 570 eV, or 510 eV in HSE06. The cell's size and c/a are free, and it keeps its hexagonal shape. Coordinations are Hoppe's effective ones, with their weighted bond lengths. The dopants' and vacancies' sites aren't searched again in the reversed state, so it can differ in energy. Uniform reversal is a climbing elastic band on which the columns of atoms along c are held in step. The atoms are otherwise free. A barrier is its top over the starting state. That top wasn't tested for a second unstable direction, so a lower way may lie beside it. The polarisation is half the charge that a reversal moves along c, by Berry phases. Those phases, and the images' and the reversed state's energies, are at (¼, ¼, ¼). The steepest slope is the field along c at which the band's own path would run downhill throughout. Nothing is relaxed in a field, so it only estimates the intrinsic coercive field. Real films switch by nuclei and moving walls, at lower fields. The free path holds no atoms, and its barrier depends on the cell's size. It was searched with PET-MAD, on which its way between the saddles rests. The other methods have only the saddle that is highest in the main one.", "known_errors": ["The checks against measurements give mean differences, for r²SCAN+rVV10 unless another method is named. Our marks were set beforehand. A value's is in brackets, and changes between compositions or stresses have to be within 50% of their size, with 80% going the right way.", "The polarisation, against the remanent one of AlScN, AlBN, AlYN, AlGdN, GaScN and ZnMgO films: 7% off on 15 values (mark 10%); the changes are 37% off; 6 of 6 go the right way. This met our marks.", "The steepest slope of a uniform reversal's energy against its polarisation, in stress-free cells, against alloy films' coercive fields: 4.0 times as large on 9 values (mark 50%). This missed our marks. In clamped AlScN it's 6 times. Films switch by nuclei and moving walls.", "That slope's relative changes, against those of coercive fields: the changes are 39% off; 12 of 14 go the right way. This met our marks.", "Barriers have no measured values. Other dopants weren't checked, nor the effects of vacancies.", "VASP's r²SCAN+rVV10 differs by 1% on 6 barriers (of 228 meV per formula unit on average).", "In undoped crystals, on 24 barriers (of 409 meV per formula unit on average), the differences from the RPA are 3% for r²SCAN+rVV10, 4% for r²SCAN, 8% for PBEsol, 4% for LDA and 2% for HSE06.", "The free path is searched twice, the second time harder, and the lower sound one is kept. ", "Our DFT code warns that the Berry phases' mesh is coarse, but 2×2×4 k-points changed 7 polarisations by 0.2% at most.", "Another quasi-random arrangement of the dopants changed 12 uniform barriers by 4% on average, and 19 meV per formula unit at most."], "doubts": ["Some of these results are doubtful; see the notes after them."], "starting_state": {"r²SCAN+rVV10": {"a_A": 3.366, "c_A": 4.894, "c_over_a": 1.454, "mean_u": 0.4128, "least_and_most_buckling_of_a_column_A": [0.27, 0.57], "volume_per_cation_site_A3": 24.01, "by_element": {"Al": {"coordination": 4.0, "bond_A": 1.907, "bader_charge_e": 2.49}, "Sc": {"coordination": 4.0, "bond_A": 2.094, "bader_charge_e": 1.88}, "N": {"coordination": 3.7, "bond_A": 1.979, "bader_charge_e": -2.19}}}, "gap_eV": {"r²SCAN+rVV10": 2.97, "HSE06": 3.79}}, "uniform_reversal": {"by the layered hexagonal structure": {"motion": "Each buckled layer flattens, and buckles the other way.", "barrier_meV_per_formula_unit": {"r²SCAN+rVV10": 40.7, "r²SCAN": 50.1, "HSE06": 37.3}, "polarisation_uC_per_cm2": {"r²SCAN+rVV10": 88.1, "r²SCAN": 91.6, "PBEsol": 66.5, "LDA": 51.2}, "steepest_slope_as_a_field_there_and_back_MV_per_cm": {"r²SCAN+rVV10": [6.7, 6.7], "r²SCAN": [8.0, 8.0]}, "reversed_state's_energy_meV_per_formula_unit": {"r²SCAN+rVV10": -0.1, "r²SCAN": -0.1, "PBEsol": -0.1, "LDA": -0.1}, "no_field": "In PBEsol and LDA the band takes another way, or is too irregular for one.", "r²SCAN+rVV10": {"anions'_mean_travel_against_the_cations_A": 0.853, "effective_charge_of_an_anion_over_that_travel_e": -3.1, "images": {"charge_switched_uC_per_cm2": [0.0, 6.1, 13.8, 23.2, 36.8, 57.3, 90.5, 120.5, 140.0, 153.2, 162.5, 170.1, 176.3], "energy_meV_per_formula_unit": [0.0, 2.7, 9.9, 19.2, 29.5, 37.3, 39.5, 37.0, 29.2, 19.1, 9.9, 2.7, -0.1], "largest_force_left_eV_per_A": 0.05}}, "top": {"r²SCAN+rVV10": {"a_A": 3.487, "c_A": 4.38, "c_over_a": 1.256, "mean_u": 0.5021, "least_and_most_buckling_of_a_column_A": [-0.01, -0.01], "volume_per_cation_site_A3": 23.06, "by_element": {"Al": {"coordination": 4.3, "bond_A": 1.982, "bader_charge_e": 2.5}, "Sc": {"coordination": 4.9, "bond_A": 2.126, "bader_charge_e": 1.89}, "N": {"coordination": 4.5, "bond_A": 2.048, "bader_charge_e": -2.19}}}, "gap_eV": {"r²SCAN+rVV10": 1.29, "HSE06": 2.07}}}}, "lowest_free_path_found": {"search": "PET-MAD relaxed 10 paths, towards 1 reversed state. The one that was kept, by its r²SCAN+rVV10 top, began as the route by the layered hexagonal structure, taken as a moving front. It has 4 high summits in PET-MAD, of which r²SCAN+rVV10 refined 1.", "barrier_meV_per_formula_unit": {"r²SCAN+rVV10": 33.6, "PBEsol": 11.6, "HSE06": 31.1}, "r²SCAN+rVV10": {"barrier_eV_per_cell": 1.61, "barrier_over_the_lowest_uniform_one": 0.83, "columns_at_the_top": {"under a fifth of the way": 0, "on their way": 22, "over four fifths of the way": 2}}, "top": {"r²SCAN+rVV10": {"a_A": 3.456, "c_A": 4.515, "c_over_a": 1.306, "mean_u": 0.4991, "least_and_most_buckling_of_a_column_A": [-0.34, 0.32], "volume_per_cation_site_A3": 23.35, "by_element": {"Al": {"coordination": 4.0, "bond_A": 1.934, "bader_charge_e": 2.5}, "Sc": {"coordination": 4.7, "bond_A": 2.131, "bader_charge_e": 1.89}, "N": {"coordination": 4.1, "bond_A": 2.018, "bader_charge_e": -2.19}}}, "gap_eV": {"r²SCAN+rVV10": 1.49, "HSE06": 2.26}}}, "changes": {"from": "AlN with Sc on 50% of the cation sites, stress-free", "the barrier to uniform reversal by the layered hexagonal structure, in meV per formula unit": {"r²SCAN+rVV10": 23.6, "r²SCAN": 25.2, "HSE06": 20.8, "methods_agree_on_the_sign": "yes among these, but the wurtzite phase isn't kept in PBEsol and LDA", "note": "The other case's record lists a doubt on this."}, "the barrier on the lowest free path found, in meV per formula unit": {"r²SCAN+rVV10": 20.8, "HSE06": 18.9, "methods_agree_on_the_sign": "yes among these, but the wurtzite phase isn't kept in PBEsol and LDA, and there is no value in r²SCAN", "note": "In the other case the free path's top may not be its true saddle. Its record lists a further doubt on this."}, "the polarisation that reverses by the layered hexagonal structure, in μC/cm²": {"r²SCAN+rVV10": 8.8, "r²SCAN": 5.7, "methods_agree_on_the_sign": "yes among these, but the wurtzite phase isn't kept in PBEsol and LDA", "note": "The other case's record lists a doubt on this."}}, "r²SCAN+rVV10_structure_at_the_top_by_the_layered_hexagonal_structure": {"cell_A": [[10.461, 0.0, 0.0], [0.0, 12.079, 0.0], [0.0, 0.0, 8.76]], "fractional_positions": {"Al": "0.9996 0.0086 0.9775; 0.1528 0.2467 0.9775; 0.9936 0.1612 0.2275; 0.9996 0.0086 0.4775; 0.1528 0.2467 0.4775; 0.9936 0.1612 0.7275; 0.9943 0.4988 0.9775; 0.9987 0.6688 0.2275; 0.1563 0.9209 0.2275; 0.9943 0.4988 0.4775; 0.9987 0.6688 0.7275; 0.1563 0.9209 0.7275; 0.5038 0.7517 0.9776; 0.5032 0.9171 0.2275; 0.5038 0.7517 0.4776; 0.5032 0.9171 0.7275; 0.8386 0.2460 0.9775; 0.6767 0.1608 0.2276; 0.8386 0.2460 0.4775; 0.6767 0.1608 0.7276; 0.6719 0.5006 0.9776; 0.8433 0.9217 0.2276; 0.6719 0.5006 0.4776; 0.8433 0.9217 0.7276", "Sc": "0.1551 0.4141 0.2278; 0.1551 0.4141 0.7278; 0.1579 0.7554 0.9777; 0.1579 0.7554 0.4777; 0.3298 0.9931 0.9779; 0.5084 0.2440 0.9778; 0.3237 0.1655 0.2278; 0.5076 0.4146 0.2278; 0.3298 0.9931 0.4779; 0.5084 0.2440 0.4778; 0.3237 0.1655 0.7278; 0.5076 0.4146 0.7278; 0.3317 0.5002 0.9778; 0.3346 0.6769 0.2278; 0.3317 0.5002 0.4778; 0.3346 0.6769 0.7278; 0.6741 0.9978 0.9778; 0.8358 0.4107 0.2278; 0.6741 0.9978 0.4778; 0.8358 0.4107 0.7278; 0.8398 0.7540 0.9778; 0.6690 0.6704 0.2278; 0.8398 0.7540 0.4778; 0.6690 0.6704 0.7278", "N": "0.9998 0.0038 0.2289; 0.1463 0.2423 0.2289; 0.9962 0.1663 0.4789; 0.1501 0.4094 0.4785; 0.9998 0.0038 0.7289; 0.1463 0.2423 0.7289; 0.9962 0.1663 0.9789; 0.1501 0.4094 0.9785; 0.9949 0.5131 0.2289; 0.1523 0.7598 0.2285; 0.9990 0.6543 0.4789; 0.1504 0.9262 0.4788; 0.9949 0.5131 0.7289; 0.1523 0.7598 0.7285; 0.9990 0.6543 0.9789; 0.1504 0.9262 0.9788; 0.3308 0.9877 0.2285; 0.5131 0.2375 0.2286; 0.3187 0.1715 0.4785; 0.5129 0.4194 0.4785; 0.3308 0.9877 0.7285; 0.5131 0.2375 0.7286; 0.3187 0.1715 0.9785; 0.5129 0.4194 0.9785; 0.3316 0.5003 0.2285; 0.5041 0.7624 0.2290; 0.3410 0.6761 0.4785; 0.5037 0.9076 0.4789; 0.3316 0.5003 0.7285; 0.5041 0.7624 0.7290; 0.3410 0.6761 0.9785; 0.5037 0.9076 0.9789; 0.6714 0.9973 0.2285; 0.8353 0.2358 0.2289; 0.6839 0.1682 0.4790; 0.8346 0.4125 0.4785; 0.6714 0.9973 0.7285; 0.8353 0.2358 0.7289; 0.6839 0.1682 0.9790; 0.8346 0.4125 0.9785; 0.6724 0.5012 0.2290; 0.8459 0.7607 0.2286; 0.6614 0.6631 0.4785; 0.8500 0.9248 0.4790; 0.6724 0.5012 0.7290; 0.8459 0.7607 0.7286; 0.6614 0.6631 0.9785; 0.8500 0.9248 0.9790"}}, "notes_on_the_results": {"doubts": ["In PBEsol the band by the layered hexagonal structure settled on another way than in r²SCAN+rVV10, so its top (12.3 meV per formula unit) isn't counted as this route's barrier.", "In LDA the band by the layered hexagonal structure doubles back, so its top (8.4 meV per formula unit) isn't counted as this route's barrier.", "In r²SCAN and LDA no saddle was found near the free path's top, so it has no value there."]}, "run_times": ["one route's r²SCAN+rVV10 relaxations and elastic bands in our DFT code, with starts and steps from PET-MAD (96 atoms): 2,044 s on 8 vCPUs (Intel Xeon).", "a search for paths with PET-MAD, and its r²SCAN+rVV10 saddles in our DFT code, 2 runs (96 atoms): 1,568 to 8,304 s each on 16 vCPUs (AMD EPYC, AMD EPYC 9755).", "r²SCAN+rVV10 single points in our DFT code, with a search for lower electronic states and Bader charges (96 atoms): 936 s on 16 vCPUs (Intel Xeon).", "the phases, bands and saddle relaxed again in r²SCAN, in our DFT code, with steps from PET-MAD (96 atoms): 501 s on 8 vCPUs (AMD EPYC).", "r²SCAN single points in our DFT code, with a search for lower electronic states (96 atoms): 740 s on 8 vCPUs (Intel Xeon).", "the phases, bands and saddle relaxed again in PBEsol, in our DFT code, with steps from PET-MAD (96 atoms): 1,005 s on 8 vCPUs (Intel Xeon).", "PBEsol single points in our DFT code, with a search for lower electronic states (96 atoms): 336 s on 8 vCPUs (Intel Xeon).", "the phases, bands and saddle relaxed again in LDA, in our DFT code, with steps from PET-MAD (96 atoms): 705 s on 8 vCPUs (Intel Xeon).", "LDA single points in our DFT code, with a search for lower electronic states (96 atoms): 356 s on 8 vCPUs (Intel Xeon).", "HSE06 single points in our DFT code, with a search for lower electronic states (96 atoms): 85 s on one H100.", "r²SCAN+rVV10 single points in our DFT code, with a search for lower electronic states and Berry phases (96 atoms): 409 s on 16 vCPUs (Intel Xeon 6975P-C).", "r²SCAN single points in our DFT code, with a search for lower electronic states and Berry phases (96 atoms): 1,186 s on 8 vCPUs (Intel Xeon).", "PBEsol single points in our DFT code, with a search for lower electronic states and Berry phases (96 atoms): 303 s on 8 vCPUs (Intel Xeon).", "LDA single points in our DFT code, with a search for lower electronic states and Berry phases (96 atoms): 278 s on 8 vCPUs (Intel Xeon)."]}